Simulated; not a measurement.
{"formula": "CaP3", "space_group": "C2/m", "property": "band gap", "method": {"name": "HSE06, without phonons or spin–orbit coupling, but for the values that name the coupling", "program": "dft", "known_error": "In our tests on 27 semiconductors to which it gave under 1 eV, HSE06 missed the measured gap by 0.2 eV on average."}, "notes": ["HSE06's band edges were sought on its k-mesh, at points where the ground state's bands lie at or near their edges, and where its own levels pointed to a narrower gap. So a place that symmetry doesn't fix is usually taken from those bands, and is only rough.", "Coordinates of k are in the reciprocal axes of the conventional cell."], "caution": "The crystal's structure or ground state is in some doubt; see the notes after the results.", "structure": {"cell": {"a": 11.104, "b": 7.363, "c": 4.342, "beta": 112.33}, "sites": [["Ca", "4i", 0.1823, 0, 0.0491], ["P", "4i", 0.3994, 0, 0.8042], ["P", "8j", 0.0934, 0.2541, 0.4671]], "relaxed_in": "r²SCAN", "starting_structure": "a calculated one from the Alexandria database"}, "values": {"band_gap_eV": 0.95, "gap_type": "indirect", "valence_top_at": "near k = (0.47, 0, −0.26)", "conduction_bottom_at": "near k = (0.17, 0, 0.03)", "least_direct_gap_eV": 1.27, "least_direct_gap_at": "near k = (0.42, 0, −0.22)", "band_gap_with_spin_orbit_eV": 0.95}, "ground_state": {"method": "r²SCAN", "program": "dft", "energy_above_hull_meV_per_atom": 34, "band_gap_eV": 0.57, "magnetic_order": "none"}, "notes_on_the_results": {"notes": ["Spin–orbit coupling doesn't change the gap in r²SCAN on this structure, and so is taken not to change HSE06's.", "The remaining notes are on the crystal's structure and ground state.", "The crystal lies 34 meV per atom above another structure of this formula, one from the Materials Project in space group P-1."]}, "run_times": {"this_property": ["HSE06 single point with band energies (8 atoms, 96 k-points, bands at 6 k-points): 15 s on 16 vCPUs (AMD EPYC).", "r²SCAN+SOC single point with band energies (8 atoms, 96 k-points, with a search for the band edges over many further k-points): 13 s on 16 vCPUs (AMD EPYC).", "Together these used 7.5 vCPU-minutes.", "Of these, the runs added for a study of the band edges with spin–orbit coupling (methods run: r²SCAN+SOC) used 3.5 vCPU-minutes.", "A calculation may also rest on runs that weren't added for it."]}}